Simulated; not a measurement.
{"formula": "TlAcGeS4", "space_group": "P2_1/m", "property": "effective masses", "method": {"name": "r²SCAN+rVV10 without spin–orbit coupling or phonons, as the bare bands' conductivity masses, averaged over each edge's carriers at 300 K", "program": "The DFT code and BoltzTraP2 26.3.1", "known_error": "In our tests against HSE06 with spin–orbit coupling, r²SCAN's mean masses were 8% off for the electrons of 12 semiconductors and 13% off for the holes of nine, which were mostly too light."}, "notes": ["A carrier's mass is the harmonic mean over directions.", "The distance to the next band is the least at one k-point, among the states within 0.1 eV of the edge.", "Spin–orbit coupling on its heavy atoms can change the masses markedly.", "Coordinates of k are in the reciprocal axes of the conventional cell.", "The remaining notes are on the crystal's structure and ground state.", "The gap in r²SCAN+rVV10 is typically 20 to 30% too narrow, by our tests."], "values": {"electron_mass_mₑ": 0.57, "electron_masses_by_direction_mₑ": {"along [10−1]": 0.47, "along b": 0.47, "at 13° from [101]": 1.0}, "electron_density_of_states_mass_mₑ": 0.6, "effective_density_of_conduction_states_at_300_K_per_cm3": 1.2e+19, "conduction_bottom_at": "zone-boundary point k = (0.5, 0, −0.5)", "distance_to_the_next_conduction_band_eV": 0.71, "hole_mass_mₑ": 0.8, "hole_masses_by_direction_mₑ": {"along b": 0.28, "at 5° from a": 6.4, "at 5° from the normal to the ab plane": 22}, "hole_density_of_states_mass_mₑ": 2.6, "effective_density_of_valence_states_at_300_K_per_cm3": 1.1e+20, "valence_top_at": "zone-boundary point k = (0, 0, 0.5)", "distance_to_the_next_valence_band_eV": 0.08}, "structure": {"cell": {"a": 6.828, "b": 6.67, "c": 8.609, "beta": 107.24}, "sites": [["Tl", "2e", 0.2291, 0.25, 0.4321], ["Ac", "2e", 0.2598, 0.25, 0.942], ["Ge", "2e", 0.7079, 0.25, 0.8], ["S", "2e", 0.8868, 0.25, 0.0649], ["S", "2e", 0.9036, 0.25, 0.6403], ["S", "4f", 0.5032, 0.0083, 0.2383]], "relaxed_in": "r²SCAN+rVV10", "starting_structure": "a calculated one from the Alexandria database"}, "ground_state": {"method": "r²SCAN+rVV10", "program": "dft", "energy_above_hull_meV_per_atom": 0, "magnetic_order": "none"}, "run_times": {"this_property": ["r²SCAN+rVV10 single point with band energies, 6 runs (14 atoms, 24 k-points): from 19 s (bands at 48 k-points) to 58 s (bands at 320 k-points) on 16 vCPUs (Intel Xeon), summing to 4.8 min.", "BoltzTraP2, band interpolation and Boltzmann transport (14 atoms, 5 bands, 799 irreducible k-points): 25 s on 4 vCPUs (Intel Xeon).", "Together these used 79 vCPU-minutes."]}}